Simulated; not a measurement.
{"formula": "NaBH4", "space_group": "P4_2/nmc", "property": "Seebeck coefficient against doping and temperature", "of": {"carriers": "holes"}, "method": {"name": "Boltzmann equation at a constant relaxation time, on r²SCAN's bands with spin–orbit coupling", "program": "The DFT code and BoltzTraP2 26.3.1", "known_error": "In our only tests with gaps over 1 eV in r²SCAN, on three oxides and TiCoSb, whose gaps reach 2.2 eV, it fell short of all 14 measured coefficients, typically by a third."}, "notes": ["BoltzTraP2 interpolated the bands from 201 k-points that symmetry leaves distinct, and misses further points near the edges by about 1 meV.", "Each mass is that of one parabolic band with as many holes and the same conductivity or Seebeck coefficient.", "The values without an axis are for grains of all orientations side by side.", "While one sign of carrier conducts, the coefficient depends on how the relaxation time changes with energy, and not on its length. The second set of values has scattering in proportion to the density of states, which in doped crystals missed measurements by more, nearly always falling short, and sometimes had the wrong sign.", "Doping only moves the Fermi level in the static crystal's bands, which is crude at 10²¹ per cm³. Phonon drag and polarons are left out, and whether the crystal can be so doped or so heated isn't calculated.", "The remaining notes are on the crystal's structure and ground state.", "The gap in r²SCAN is typically 20 to 30% too narrow, by our tests."], "caution": "Some of these results are doubtful; see the notes after them.", "values": {"net_doping_per_cm3": [1e+18, 1e+19, 1e+20, 1e+21], "seebeck_coefficient_microvolt_per_K": {"300 K": [669, 471, 277, 119], "600 K": [783, 585, 388, 206], "900 K": [842, 644, 446, 254]}, "seebeck_coefficient_with_scattering_by_density_of_states_microvolt_per_K": {"300 K": [599, 401, 209, 49], "600 K": [704, 505, 309, 133], "900 K": [774, 576, 379, 194]}, "seebeck_coefficient_by_axis_microvolt_per_K": {"a": {"300 K": [673, 475, 282, 124], "600 K": [787, 589, 392, 209], "900 K": [843, 645, 447, 254]}, "c": {"300 K": [650, 452, 258, 91], "600 K": [759, 561, 365, 187], "900 K": [838, 640, 442, 256]}}, "conductivity_over_relaxation_time_1e18_per_ohm_m_s": {"300 K": [0.011, 0.11, 1.1, 9.3], "600 K": [0.0086, 0.086, 0.85, 7.8], "900 K": [0.0073, 0.073, 0.73, 7.0]}, "conductivity_over_relaxation_time_by_axis_1e18_per_ohm_m_s": {"a": {"300 K": [0.014, 0.14, 1.4, 12], "600 K": [0.011, 0.11, 1.1, 10], "900 K": [0.0095, 0.095, 0.94, 9.0]}, "c": {"300 K": [0.0061, 0.061, 0.59, 4.3], "600 K": [0.0039, 0.038, 0.38, 3.2], "900 K": [0.003, 0.03, 0.3, 2.8]}}, "fermi_level_below_the_valence_band_top_eV": {"300 K": [-0.14, -0.08, -0.01, 0.08], "600 K": [-0.34, -0.22, -0.1, 0.04], "900 K": [-0.57, -0.39, -0.21, -0.02]}, "conductivity_mass_in_electron_masses": {"300 K": [2.5, 2.5, 2.5, 3.0], "600 K": [3.3, 3.3, 3.3, 3.6], "900 K": [3.8, 3.8, 3.9, 4.0]}, "seebeck_mass_in_electron_masses": {"300 K": [3.9, 3.9, 3.9, 4.5], "600 K": [4.7, 4.7, 4.7, 5.0], "900 K": [5.0, 5.0, 5.0, 5.1]}, "highest_power_factor_over_relaxation_time_1e10_W_per_m_K2_s": {"300 K": 13, "600 K": 33, "900 K": 45}, "doping_at_that_power_factor_per_cm3": {"300 K": 1e+21, "600 K": 1e+21, "900 K": 1e+21}, "seebeck_coefficient_at_that_power_factor_microvolt_per_K": {"300 K": 119, "600 K": 206, "900 K": 254}, "gap_of_these_bands_eV": 6.84}, "structure": {"origin_choice": 2, "cell": {"a": 4.294, "c": 5.803}, "sites": [["Na", "2a", 0.75, 0.25, 0.75], ["B", "2b", 0.75, 0.25, 0.25], ["H", "8g", 0.25, 0.5175, 0.6295]], "relaxed_in": "r²SCAN", "starting_structure": "a calculated one from the Materials Project"}, "ground_state": {"method": "r²SCAN", "program": "dft", "energy_above_hull_meV_per_atom": 0, "magnetic_order": "none"}, "notes_on_the_results": {"notes": ["The bands have a gap of 6.84 eV, against a gap of 6.84 eV without spin–orbit coupling.", "Within 0.3 eV of their top, the valence bands have maxima at Γ (one valley, shared by 2 bands).", "The highest power factor is sought among the dopings of 10¹⁷ to 10²¹ per cm³ that give the coefficient the carriers' own sign, and leave the Fermi level within 0.5 eV of the gap. At 300, 600 and 900 K it is still rising at one of those limits.", "The remaining notes are on the crystal's structure and ground state.", "The crystal's relaxation began in space group P-42_1c with 12 atoms in the primitive cell, and ended within 0.03 Å of the higher symmetry of space group P4_2/nmc."]}, "run_times": {"this_property": ["r²SCAN+SOC single point with band energies, 3 runs (12 atoms, 96 k-points): from 4 s (bands at 122 k-points) to 5 s (bands at 63 k-points) on 16 vCPUs (AMD EPYC), summing to 14 s.", "BoltzTraP2, band interpolation and Boltzmann transport (12 atoms, 9 bands, 201 irreducible k-points): 6 s on 4 vCPUs (Intel Xeon).", "BoltzTraP2, band interpolation and search for valleys (12 atoms, 9 bands, 201 irreducible k-points): 2 s on 4 vCPUs (Intel Xeon).", "Together these used 4.3 vCPU-minutes."]}}